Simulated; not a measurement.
{"formula": "ZnGa2Se4", "space_group": "I-4", "property": "self-trapping of a carrier as a small polaron", "of": {"carrier": "hole"}, "method": {"name": "r²SCAN supercell at one k-point, searched from several distortions in PBEsol, with the carrier's self-interaction avoided by taking its energy from an orbital of the distorted, neutral cell and its forces from a run with a twentieth of it, and corrected for the cell's size", "program": "VASP 6.6.1, with our DFT code for the permittivities, and pydefect 0.10.1 for the correction", "known_error": "In 34 cases in oxides and halides, of which only three were free holes, it agreed with measurement on whether a carrier traps itself."}, "notes": ["A starting distortion around a single atom was calculated for Se, and for no other element.", "The remaining notes are on the crystal's structure and ground state.", "The gap in r²SCAN is typically 20 to 30% too narrow, by our tests."], "values": {"trapping_energy_eV": 0.0}, "structure": {"cell": {"a": 5.569, "c": 10.929}, "sites": [["Zn", "2a", 0, 0, 0], ["Ga", "2b", 0, 0, 0.5], ["Ga", "2c", 0, 0.5, 0.25], ["Se", "8g", 0.2362, 0.257, 0.6322]], "relaxed_in": "r²SCAN", "starting_structure": "a calculated one from the Materials Project"}, "ground_state": {"method": "r²SCAN", "program": "our DFT code", "energy_above_hull_meV_per_atom": 0, "magnetic_order": "none"}, "notes_on_the_results": {"notes": ["The supercell has 56 atoms, and its images lie 11.1 Å apart. In that cell, at one mean-value k-point, away from Γ, VASP relaxed three starting distortions with PBEsol, in which none bound the hole, and then the likeliest of them with r²SCAN. In r²SCAN, at that k-point, the undistorted cell's highest filled orbital is 86% on Se, 8% on Ga and 6% on Zn, counting only what lies within spheres about the atoms.", "No self-trapped hole was found. Held on a pair of Se that were 4.11 Å apart, it costs 0.15 eV more than a free hole at the valence-band top, and is on the verge of spreading out. So the trapping energy is given as 0. A large polaron, wider than the cell, isn't ruled out."]}, "run_times": {"this_property": ["Our DFT code, r²SCAN single point (7 atoms, 4×4×4 k-mesh): 7 s on 4 vCPUs (AMD EPYC).", "Our DFT code, r²SCAN DFPT Γ-point phonons, permittivity and Born charges with their ground state (7 atoms, 5×5×5 k-mesh, further k-points of its own for the field's response): 41 s on 16 vCPUs (AMD EPYC).", "pydefect, finite-size charge corrections: 4 s on 4 vCPUs (AMD EPYC)."]}}